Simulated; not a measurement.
{"formula": "Cu2GeS3", "space_group": "P31m", "property": "orbital make-up of the electronic states", "method": {"name": "r²SCAN, with Löwdin's projections of the states", "program": "our DFT code", "known_error": "In our tests on 61 crystals, our DFT code and VASP agreed within 0.05 eV on a centre and 1 point on a share nine times in ten, but another choice of orbitals often changes a share by 10 to 60% of itself, and typically moves a centre by 0.1 eV, or by 0.3 for an early metal's d and 0.7 for a metal's p."}, "notes": ["Our DFT code projects the states on free atoms' orbitals, made orthogonal by Löwdin's method, and our own script averages over energy, so counts and shares are approximate.", "A shell's centre is the mean energy of the middle 80% of its filled states, over all its element's atoms, and its marks are the means around their 10% and 90% points. Its count includes its share of the bonds, so a formally empty shell has one too.", "Energies are from the Fermi level, and states are counted down to −12 eV, or −17 for Ge 4s, Ge 4p and S 3p. A shell may have gaps between its marks, so its centre is a mean and needn't be a level. Weight in a distant band can pull a mark far out, and the centre too.", "Densities of states are of both spins, and are converged to about 5%, except beside narrow peaks and in dips. Those at the Fermi level are averaged over about 0.1 eV, so beside a steep edge they take in its tail.", "The rest of the states lies in shells that aren't named, such as most elements' outer s, or in no orbital, as between the atoms. Most metals' empty p shells aren't projected on, so their neighbours' counts and shares take in part of that weight."], "values": {"filled_shells": {"Cu 3d": {"electrons_per_atom": 9.7, "centre_eV": -2.58, "lower_mark_eV": -4.6, "upper_mark_eV": -1.3}, "Ge 4s": {"electrons_per_atom": 1.4, "centre_eV": -10.81, "lower_mark_eV": -16.2, "upper_mark_eV": -4.2}, "Ge 4p": {"electrons_per_atom": 2.1, "centre_eV": null, "lower_mark_eV": null, "upper_mark_eV": -2.6}, "S 3p": {"electrons_per_atom": 4.7, "centre_eV": -4.87, "lower_mark_eV": -7.5, "upper_mark_eV": -1.3}}, "states_at_the_fermi_level_per_eV_per_atom": 0.31, "mean_states_per_eV_per_atom_in_ranges_from_the_fermi_level": {"−1.5 to 0 eV": 0.46, "−0.3 to 0 eV": 0.25, "0 to 0.3 eV": 0.46, "0 to 1.5 eV": 0.23}, "shares_at_the_fermi_level_percent": {"S 3p": 47, "Cu 3d": 26, "Ge 4s": 12, "Ge 4p": 8, "the rest": 8}, "states_at_the_fermi_level_per_eV_per_atom_of_its_element": {"Cu 3d": 0.24, "Ge 4s": 0.22, "Ge 4p": 0.14, "S 3p": 0.29}}, "structure": {"cell": {"a": 6.454, "c": 6.15}, "sites": [["Cu", "1a", 0, 0, 0], ["Cu", "3c", 0.3291, 0, 0.4751], ["Ge", "2b", "1/3", "2/3", 0.0037], ["S", "1a", 0, 0, 0.3648], ["S", "2b", "1/3", "2/3", 0.3609], ["S", "3c", 0.3343, 0, 0.8456]], "relaxed_in": "r²SCAN", "starting_structure": "a calculated one from the Open Quantum Materials Database"}, "ground_state": {"method": "r²SCAN", "program": "our DFT code", "energy_above_hull_meV_per_atom": 114, "magnetic_order": "none"}, "notes_on_the_results": {"notes": ["Part of Ge 4p lies far down, among the s bands, which pull its lower mark down to −15.2 eV, and can pull its centre too, which comes out at −7.59 eV, so neither is given as a value.", "Within 1.5 eV of the Fermi level the density of states, per eV and atom and averaged over about 0.1 eV, is highest (0.90) at the lower end of that range. Within 1.5 eV of the Fermi level it is lowest (0.029) at +1.25 eV.", "The remaining notes are on the crystal's structure and ground state.", "Another structure of this formula, one from the Materials Project in space group Cc, lies 105 meV per atom below the crystal."]}, "run_times": {"this_property": ["Our DFT code, r²SCAN single point with density of states (12 atoms, 294 k-points, 1,584-point k-mesh for the density of states): 38 s on 16 vCPUs (AMD EPYC)."]}}